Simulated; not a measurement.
{"formula": "PbLu2Te4", "space_group": "P2/m", "property": "effective masses", "method": {"name": "r²SCAN+rVV10 without spin–orbit coupling or phonons, as the bare bands' conductivity masses, averaged over each edge's carriers at 300 K", "program": "The DFT code and BoltzTraP2 26.3.1", "known_error": "Without spin–orbit coupling, masses in compounds of Tl, Pb, Bi, Po or At can be far off, and in our tests on two lead chalcogenides were about four times the measured ones or more."}, "notes": ["A carrier's mass is the harmonic mean over directions.", "The distance to the next band is the least at one k-point, among the states within 0.1 eV of the edge.", "Spin–orbit coupling on its heavy atoms can change the masses markedly.", "Coordinates of k are in the reciprocal axes of the conventional cell.", "The remaining notes are on the crystal's structure and ground state.", "Without spin–orbit coupling, the gap in r²SCAN+rVV10 of a compound of Pb, Bi or Po can be far wider than the real one, as it is in PbTe and Bi₂Te₃.", "With spin–orbit coupling a gap in r²SCAN+rVV10 is usually too narrow, so it needn't be nearer the real one than the gap without."], "caution": "Some of these results are doubtful; see the notes after them.", "structure": {"cell": {"a": 7.397, "b": 4.329, "c": 7.82, "beta": 107.68}, "sites": [["Pb", "1a", 0, 0, 0], ["Lu", "1f", 0, 0.5, 0.5], ["Lu", "1g", 0.5, 0, 0.5], ["Te", "2m", 0.2456, 0, 0.7294], ["Te", "2n", 0.2638, 0.5, 0.265]], "relaxed_in": "r²SCAN+rVV10", "starting_structure": "a calculated one, made by putting other elements into a structure from the Materials Project or the Crystallography Open Database and relaxing it with the learned potential PET-OMat"}, "values": {"electron_mass_mₑ": 0.44, "electron_masses_by_direction_mₑ": {"along b": 0.27, "normal to the bc plane": 0.49, "along c": 0.94}, "electron_density_of_states_mass_mₑ": 1.3, "effective_density_of_conduction_states_at_300_K_per_cm3": 3.6e+19, "conduction_bottom_at": "zone-boundary point k = (0.5, 0.5, 0)", "distance_to_the_next_conduction_band_eV": 0.11, "hole_mass_mₑ": 0.45, "hole_masses_by_direction_mₑ": {"at 6° from a": 0.24, "along b": 0.44, "at 6° from the normal to the ab plane": 4.4}, "hole_density_of_states_mass_mₑ": 1.0, "effective_density_of_valence_states_at_300_K_per_cm3": 2.7e+19, "valence_top_at": "zone-boundary point k = (0, 0, 0.5)", "distance_to_the_next_valence_band_eV": 0.0}, "ground_state": {"method": "r²SCAN+rVV10", "program": "dft", "energy_above_hull_meV_per_atom": 37, "magnetic_order": "none"}, "notes_on_the_results": {"notes": ["With spin–orbit coupling the valence top is at Γ, so the holes' masses may differ from these.", "The interpolation failed our checks on a uniform k-mesh of 240 points, so these masses are from one of 616, with any finer points near the band edges.", "The remaining notes are on the crystal's structure and ground state.", "Another structure of this formula, one built by analogy with a form of PbLu₂S₄, in space group Pnma, lies 9 meV per atom below the crystal."]}, "run_times": {"this_property": ["r²SCAN+rVV10 single point with band energies (7 atoms, 36 k-points, bands at 72 k-points): 25 s on 4 vCPUs (Intel Xeon).", "r²SCAN+rVV10 single point with band energies, 10 runs (7 atoms, 36 k-points): from 10 s (bands at 180 k-points) to 25 s (bands at 320 k-points) on 16 vCPUs, summing to 2.6 min.", "BoltzTraP2, band interpolation and Boltzmann transport (7 atoms, 5 bands, 565 irreducible k-points): 5 s on 4 vCPUs (AMD EPYC).", "BoltzTraP2, band interpolation and Boltzmann transport (7 atoms, 5 bands, 1,854 irreducible k-points): 1.8 min on 32 vCPUs (AMD EPYC).", "Together these used 1.7 vCPU-hours."]}}